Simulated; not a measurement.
{"formula": "Pt2Zn3", "space_group": "Fdd2", "property": "plasma frequency and Fermi velocity", "method": {"name": "r²SCAN", "program": "The DFT code and BoltzTraP2 26.3.1", "known_error": "In our tests on 28 metals, its plasma frequencies missed the measured ones by 13% in the median and were mostly too high, most of all in the magnets Fe and FeSn, at 1.7 and 2.6 times the measured."}, "notes": ["BoltzTraP2 interpolated the bands from 593 irreducible k-points. The sums over the Fermi surface are at 300 K, without spin–orbit coupling. The plasma frequency is Drude's, unscreened. All electrons are taken to have one mean free path λ, which isn't calculated. Correlations that make electrons heavier are left out."], "values": {"plasma_frequency_eV": 5.29, "rms_fermi_velocity_1e5_m_per_s": 7.6, "resistivity_times_mean_free_path_1e-16_ohm_m2": 14.0, "lowest_plasma_frequency_eV": 4.88, "highest_plasma_frequency_eV": 5.89, "resistivity_times_mean_free_path_along_best_axis_1e-16_ohm_m2": 12.0, "resistivity_times_mean_free_path_along_worst_axis_1e-16_ohm_m2": 15.4}, "structure": {"cell": {"a": 8.663, "b": 12.888, "c": 5.118}, "sites": [["Pt", "16b", 0.0248, 0.1997, 0], ["Zn", "8a", 0, 0, 0.0651], ["Zn", "16b", 0.0445, 0.1024, 0.5498]], "relaxed_in": "r²SCAN", "starting_structure": "a calculated one from the Alexandria database"}, "ground_state": {"method": "r²SCAN", "program": "dft", "energy_above_hull_meV_per_atom": 68, "magnetic_order": "none"}, "notes_on_the_results": {"notes": ["The plasma frequency is 5.89 eV along b, 5.06 along a and 4.88 along c, with a root mean square of 5.29. On their own k-mesh, these sums have 0.27 states per eV and atom at the Fermi level.", "The resistivity times λ is 12.0 × 10⁻¹⁶ Ω m² along b, 15.4 along c and 15.4 along a, with a harmonic mean of 14.0.", "The remaining notes are on the crystal's structure and ground state.", "Another structure of this formula, one from Alexandria in space group C2/m, lies 6 meV per atom below the crystal."]}, "run_times": {"this_property": ["r²SCAN single point with band energies, 5 runs (10 atoms, 300 k-points): from 14 s (bands at 254 k-points) to 64 s (bands at 320 k-points) on 16 vCPUs, summing to 3.1 min.", "BoltzTraP2, band interpolation and Boltzmann transport, 3 runs (10 atoms): from 8 s (4 bands, 110 irreducible k-points) to 12 s (5 bands, 593 irreducible k-points) on 4 vCPUs (AMD EPYC), summing to 29 s.", "Together these used 51 vCPU-minutes."]}}